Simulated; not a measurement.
{"formula": "MnF2", "space_group": "P4_2/mnm", "property": "the electronic and static permittivities, Born charges and optical vibrations at Γ", "method": {"name": "the dielectric response, starting from the crystal as relaxed in r²SCAN+D4", "program": "our DFT code", "run_in": "r²SCAN+D4, with HSE06's ε∞", "as_run": ["Our DFT code calculated the vibrations at Γ and the Born charges in r²SCAN+D4, from the forces and the Berry phases with atoms moved, for the relaxed crystal, in its magnetic order. Perturbation theory here doesn't take that functional with spin, so the electronic permittivity is HSE06's, on the same structure. In our tests HSE06's electronic permittivity was 5% below the measured one in MnO, and 7 to 25% below PBEsol+U's in four oxides."], "by_quantity": ["birefringence: HSE06, on the structure from r²SCAN+D4, of the electrons alone, at long wavelengths; in size", "electronic permittivity: HSE06, on the structure from r²SCAN+D4", "refractive index: HSE06, on the structure from r²SCAN+D4, of the electrons alone, at long wavelengths"], "in_general": "Perturbation theory gives the electronic permittivity and, except in most magnets, the Born charges. Where it can't take the ground state's functional, another stands in. Harmonic vibrations give the ions' part. Against measurements, r²SCAN's electronic permittivity was typically 5% off (HSE06's 2%), at worst 31% high or 66% low, and the top frequency 3%. Across 120 crystals, r²SCAN's static permittivity was typically 4% off below 20, and 21% above. Our DFT code gives the electrons' response and force constants. A repeat uses VASP. Our own scripts take slopes where runs give only forces or Berry phases, impose symmetry and sum rules, find the modes, and apply Gonze and Lee's formulas."}, "notes": ["Our DFT code calculated the vibrations at Γ and the Born charges in r²SCAN+D4, from the forces and the Berry phases with atoms moved, for the relaxed crystal, in its magnetic order. Perturbation theory here doesn't take that functional with spin, so the electronic permittivity is HSE06's, on the same structure. In our tests HSE06's electronic permittivity was 5% below the measured one in MnO, and 7 to 25% below PBEsol+U's in four oxides."], "structure": {"cell": {"a": 4.854, "c": 3.29}, "sites": [["Mn", "2a", 0, 0, 0], ["F", "4f", 0.3037, 0.3037, 0]], "relaxed_in": "r²SCAN+D4", "starting_structure": "a measured one from the Crystallography Open Database"}, "values": {"electronic_permittivity": "2.3 (in HSE06, on the structure from r²SCAN+D4)", "static_permittivity": 7.6, "refractive_index": "1.515 (in HSE06, on the structure from r²SCAN+D4)", "birefringence": "0.026 (in HSE06, on the structure from r²SCAN+D4)", "lowest_optical_vibration_at_Γ_in_cm⁻¹": "43 (in r²SCAN+D4)", "highest_vibration_at_Γ_without_the_longitudinal_shift_in_cm⁻¹": "481 (in r²SCAN+D4)", "highest_vibration_at_Γ_with_the_longitudinal_shift_in_cm⁻¹": 511}, "notes_on_the_results": {"notes": ["Electronic permittivity ε∞, with the ions held: 2.27 in the plane of a and b and 2.35 along c, with a mean of 2.30. Well below the gap and above the vibrations, the mean gives a refractive index of 1.515, and the birefringence is 0.026, with the higher index for a field along c.", "Born charges in e, as means over directions: Mn +2.38 (principal values +2.11, +2.48 and +2.56), F −1.19 (principal values −1.60, −1.28 and −0.70).", "Static permittivity, with the ions free and the cell held: 7.91 in the plane of a and b and 7.05 along c, with a mean of 7.63. Of the 5.33 that the ions add to the mean, 2.58 comes from the vibration at 149 cm⁻¹ (kinetic energy 75% F and 25% Mn), 1.57 from that at 281 cm⁻¹ (59% F and 41% Mn) and 1.16 from that at 369 cm⁻¹ (82% F and 18% Mn). The polar vibrations' mean frequency, weighted by what each adds and taken over inverse squares, is 192 cm⁻¹.", "Optical vibrations at Γ, without the longitudinal shift, in cm⁻¹: 43, 115, 149* (×2), 218, 235 (×2), 258* (×2), 281*, 324, 333, 369* (×2), 481. Those marked * are infrared-active. The lowest one's kinetic energy is 100% F, and the highest one's 100% F. With the field that a long polar wave brings, the highest frequency in any direction is 511 cm⁻¹, and that vibration's kinetic energy is 69% F and 31% Mn.", "For comparison, the crystal was relaxed again and calculated wholly in PBEsol, with a U of 3.9 eV on Mn, without dispersion forces. Its volume there is 2.6% larger. That gives a mean electronic permittivity of 2.48 and a static one of 7.83, with the lowest vibration at 53 cm⁻¹."]}, "run_times": {"this_calculation": ["Our DFT code, r²SCAN+D4 finite-difference Γ-point phonons with their ground state (6 atoms, 175 k-points, spin-polarised): 54 s on 16 vCPUs (Intel Xeon).", "Our DFT code, r²SCAN+D4 single point with Berry-phase polarisation, 6 runs (6 atoms, 175 k-points, spin-polarised): 14 to 40 s each on 4 vCPUs (AMD EPYC), summing to 2.6 min.", "Our DFT code, HSE06 single point (6 atoms, 45 k-points, spin-polarised): 16 s on 16 vCPUs (Intel Xeon).", "Our DFT code, HSE06 DFPT permittivity and Born charges with their ground state (6 atoms, 45 k-points, 96-point k-mesh for the field's response in a reduced basis, 36-point k-mesh for the exact exchange in that response, spin-polarised): 7.8 min on 16 vCPUs (AMD EPYC).", "Our DFT code, PBEsol+U single point, 2 runs (6 atoms, spin-polarised): 4 s (175 k-points) and 10 s (448 k-points) on 4 vCPUs (Intel Xeon).", "Our DFT code, PBEsol+U relaxation (6 atoms, 175 k-points, spin-polarised, 6 steps): 21 s on 4 vCPUs (Intel Xeon).", "Our DFT code, PBEsol+U single point with band energies, 2 runs (6 atoms, 448 k-points, spin-polarised): 22 s (bands at 141 k-points) and 23 s (bands at 39 k-points) on 4 vCPUs (Intel Xeon).", "Our DFT code, PBEsol+U DFPT Γ-point phonons, permittivity and Born charges with their ground state (6 atoms, 175 k-points, spin-polarised): 40 s on 16 vCPUs (Intel Xeon).", "Together these used 2.8 vCPU-hours."]}}